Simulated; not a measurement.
{"formula": "LiGa(SeO3)2", "space_group": "I-42d", "property": "phonon spectrum", "method": {"name": "harmonic phonons by finite displacements in r²SCAN", "program": "The DFT code for the forces and phonopy 4.13 for the interpolation, with our own scripts for the force constants and sums", "known_error": "In our tests of r²SCAN on insulators without moments, the highest optical frequency at Γ, without any longitudinal shift, was typically 1.3% from the measured one (91 crystals) and the entropy at 298 K 1.2% (62), with nine in ten within about 6 and 4%, but one soft polar mode was 30% too low."}, "notes": ["The force constants are from frozen waves at 4 distinct wavevectors, on a superlattice that is at least 17 Å across.", "The LO–TO splitting is from Born charges and ε∞ found by perturbation theory with r²SCAN.", "The optical frequencies at Γ are without the shift of the longitudinal modes.", "The sums over the modes are given whether or not the crystal survives to each temperature, and leave out anharmonicity and thermal expansion.", "An instability between the calculated wavevectors could be missed, as could a weak one to a uniform strain.", "The Debye temperature is that of a Debye spectrum with the same mean frequency, and can lie far from the usual one, which rests on the sound waves.", "The dispersion's lines are in the reciprocal axes of the conventional cell, and run from Γ up to the wave that doubles the primitive cell. A point with * is interpolated, which is least sure for the lowest branches, and can make a real mode imaginary. At ζ = 0 the longitudinal modes have their shift for that direction. Only the lowest and the highest modes are listed, and … stands for the rest.", "Wavevectors q are in the reciprocal axes of the conventional cell.", "The remaining notes are on the crystal's structure and ground state.", "The gap in r²SCAN is typically 20 to 30% too narrow, by our tests."], "values": {"has_imaginary_modes": false, "highest_frequency_cm-1": 856, "optical_frequencies_at_gamma_cm-1": [47, 58, 84, 87, 92, 93, 93, 102, 120, 120, 126, 126, 131, 137, 137, 138, 140, 143, 143, 151, 151, 153, 154, 158, 171, 184, 185, 185, 185, 198, 198, 198, 202, 219, 225, 225, 227, 229, 231, 239, 239, 244, 244, 255, 262, 262, 266, 267, 267, 276, 292, 292, 298, 313, 316, 316, 327, 327, 330, 330, 344, 415, 417, 421, 421, 424, 427, 427, 455, 463, 464, 464, 467, 471, 472, 472, 473, 475, 482, 482, 483, 485, 495, 495, 502, 502, 520, 520, 526, 528, 529, 535, 535, 661, 661, 691, 698, 699, 699, 699, 711, 720, 722, 725, 735, 735, 799, 799, 812, 822, 835, 835, 838, 850, 850, 850, 853], "highest_longitudinal_frequency_at_gamma_cm-1": 856, "frequencies_at_zone_boundary_cm-1": {"q = (0, 0, 1)": [47, 47, 53, 53, 70, 70, 90, 90, 96, 96, 104, 104, 104, 104, 115, 115, 131, 131, 131, 131, 161, 161, 161, 161, 162, 162, 173, 173, 180, 180, 188, 188, 202, 202, 203, 203, 215, 215, 218, 218, 233, 233, 241, 241, 244, 244, 254, 254, 266, 266, 271, 271, 283, 283, 290, 290, 305, 305, 324, 324, 325, 325, 344, 344, 414, 414, 421, 421, 428, 428, 439, 439, 463, 463, 464, 464, 470, 470, 471, 471, 480, 480, 490, 490, 504, 504, 504, 504, 510, 510, 526, 526, 527, 527, 543, 543, 661, 661, 698, 698, 709, 709, 715, 715, 717, 717, 732, 732, 800, 800, 813, 813, 828, 828, 837, 837, 849, 849, 852, 852], "q = (1/2, 0, 1/2)": [47, 54, 68, 69, 73, 79, 89, 90, 94, 98, 107, 111, 116, 118, 119, 123, 128, 129, 136, 137, 142, 150, 151, 152, 158, 162, 162, 163, 179, 182, 188, 190, 194, 198, 205, 207, 209, 213, 224, 230, 236, 237, 240, 241, 247, 252, 256, 259, 260, 267, 271, 273, 279, 283, 287, 295, 310, 311, 317, 326, 327, 340, 351, 357, 399, 408, 411, 421, 430, 432, 448, 448, 462, 463, 467, 468, 469, 469, 470, 476, 477, 477, 480, 485, 490, 493, 504, 507, 516, 516, 519, 526, 529, 532, 537, 539, 673, 679, 687, 687, 697, 701, 712, 716, 722, 725, 731, 734, 795, 802, 804, 808, 828, 834, 842, 842, 847, 849, 851, 853], "q = (1/2, 1/2, 0)": [47, 47, 62, 62, 86, 86, 93, 93, 96, 96, 101, 101, 108, 108, 115, 115, 132, 132, 138, 138, 150, 150, 154, 154, 159, 159, 169, 169, 177, 177, 183, 183, 195, 195, 202, 202, 213, 213, 219, 219, 231, 231, 241, 241, 249, 249, 259, 259, 271, 271, 276, 276, 282, 282, 286, 286, 317, 317, 327, 327, 337, 337, 348, 348, 400, 400, 407, 407, 436, 436, 451, 451, 465, 465, 467, 467, 470, 470, 473, 473, 480, 480, 483, 483, 490, 490, 507, 507, 508, 508, 528, 528, 532, 532, 544, 544, 661, 661, 685, 685, 702, 702, 711, 711, 725, 725, 735, 735, 795, 795, 806, 806, 837, 837, 841, 841, 847, 847, 853, 853]}, "dispersion_cm-1": {"(ζ, 0, 0)": {"ζ = 0": [0, 0, 0, 47, 58, 84, 87, 92, 93, 93, 102, 120, 121, 126, 126, 131, 137, 138, 138, "…", 847, 850, 850, 853, 856], "ζ = 1/2*": [30, 37, 54, 65, 75, 77, 90, 90, 96, 98, 99, 102, 106, 118, 120, "…", 844, 846, 848, 853, 855], "ζ = 1": [47, 47, 53, 53, 70, 70, 90, 90, 96, 96, 104, 104, 104, 104, 115, 115, 131, 131, 131, 131, 161, 161, 161, 161, 162, 162, 173, 173, 180, 180, "…", 813, 813, 828, 828, 837, 837, 849, 849, 852, 852]}, "(ζ, ζ, 0)": {"ζ = 0": [0, 0, 0, 47, 58, 84, 87, 92, 93, 93, 102, 120, 121, 126, 126, 131, 137, 138, 138, "…", 847, 850, 850, 853, 856], "ζ = 1/4*": [27, 38, 50, 56, 57, 85, 86, 93, 96, 96, 97, 112, 115, 122, 125, "…", 845, 848, 849, 853, 854], "ζ = 1/2": [47, 47, 62, 62, 86, 86, 93, 93, 96, 96, 101, 101, 108, 108, 115, 115, 132, 132, 138, 138, 150, 150, 154, 154, 159, 159, 169, 169, 177, 177, "…", 806, 806, 837, 837, 841, 841, 847, 847, 853, 853]}, "(0, 0, ζ)": {"ζ = 0": [0, 0, 0, 47, 58, 84, 88, 92, 93, 93, 102, 120, 120, 126, 126, 131, 137, 137, 138, 140, 143, 143, "…", 835, 835, 838, 850, 850, 850, 853], "ζ = 1/2*": [40, 40, 58, 61, 64, 81, 95, 95, 98, 102, 102, 106, 106, 124, 124, 126, 128, 128, 130, 141, "…", 831, 831, 839, 849, 851, 851, 851], "ζ = 1": [47, 47, 53, 53, 70, 70, 90, 90, 96, 96, 104, 104, 104, 104, 115, 115, 131, 131, 131, 131, 161, 161, 161, 161, 162, 162, 173, 173, 180, 180, "…", 813, 813, 828, 828, 837, 837, 849, 849, 852, 852]}}, "density_of_states": {"bin_width_cm-1": 50, "percent_of_modes": [1, 7, 10, 10, 9, 9, 6, 1, 6, 12, 8, 0, 0, 4, 6, 1, 7, 2]}, "mean_frequency_cm-1": 384, "mean_frequency_by_element_cm-1": {"Li": 375, "Ga": 226, "Se": 259, "O": 454}, "debye_temperature_of_the_mean_frequency_K": 737, "widest_gap_cm-1": 109, "branch_groups": [{"branches": 64, "range_cm-1": [0, 360], "kinetic_energy_percent": {"O": 47, "Se": 29, "Ga": 17}}, {"branches": 32, "range_cm-1": [399, 552], "kinetic_energy_percent": {"O": 66, "Li": 22}}, {"branches": 12, "range_cm-1": [661, 738], "kinetic_energy_percent": {"O": 84, "Se": 16}}, {"branches": 12, "range_cm-1": [794, 856], "kinetic_energy_percent": {"O": 89, "Se": 10}}], "zero_point_energy_meV_per_atom": 71.5, "vibrational_free_energy_meV_per_atom": {"50 K": 71, "100 K": 70, "200 K": 60, "298 K": 44, "600 K": -41, "1000 K": -208}, "vibrational_entropy_J_per_K_mol_atoms": {"50 K": 1.4, "100 K": 5.1, "200 K": 12.7, "298 K": 19.3, "600 K": 33.9, "1000 K": 45.9}, "isochoric_heat_capacity_J_per_K_mol_atoms": {"50 K": 3.0, "100 K": 7.8, "200 K": 14.5, "298 K": 18.4, "600 K": 22.8, "1000 K": 24.1}, "isochoric_specific_heat_at_298_K_J_per_g_K": 0.556, "mean_on_site_force_constant_N_per_m": {"Li": 66, "Ga": 265, "Se": 549, "O": 247}, "rms_displacement_along_one_axis_at_298_K_Å": {"Li": 0.156, "Ga": 0.081, "Se": 0.087, "O": 0.105}, "rms_displacement_along_one_axis_at_0_K_Å": {"Li": 0.093, "Ga": 0.038, "Se": 0.039, "O": 0.06}, "rms_displacement_by_axis_at_298_K_Å": {"Li": {"c": 0.12, "perpendicular to c": 0.171}, "Ga": {"c": 0.077, "perpendicular to c": 0.083}, "Se": {"c": 0.086, "perpendicular to c": 0.087}, "O": {"c": 0.097, "perpendicular to c": 0.109}}}, "structure": {"cell": {"a": 10.565, "c": 9.878}, "sites": [["Li", "8d", 0.0645, 0.25, 0.125], ["Ga", "8d", 0.788, 0.25, 0.125], ["Se", "16e", 0.0536, 0.7254, 0.841], ["O", "16e", 0.0726, 0.7061, 0.253], ["O", "16e", 0.0825, 0.2046, 0.7906], ["O", "16e", 0.1596, 0.6827, 0.4978]], "relaxed_in": "r²SCAN", "starting_structure": "a measured one from the Crystallography Open Database"}, "ground_state": {"method": "r²SCAN", "program": "dft", "energy_above_hull_meV_per_atom": 0, "magnetic_order": "none"}, "notes_on_the_results": {"notes": ["The zone's boundary is listed only where a wave doubles the cell. The softest mode there has 38% of its kinetic energy on Se, 31% on Ga and 29% on O, and moves the atoms mostly perpendicular to c. Ga moves furthest."]}, "run_times": {"this_property": ["r²SCAN single point (40 atoms, 32 k-points): 40 s on 4 vCPUs (Intel Xeon).", "r²SCAN single point, 138 runs: from 15 s (40 atoms, 32 k-points) to 97 s (80 atoms, 16 k-points) on 16 vCPUs, summing to 81 min.", "r²SCAN DFPT permittivity and Born charges with their ground state (40 atoms, 3×3×3 k-mesh, further k-points of its own for the field's response): 28 s on 16 vCPUs (AMD EPYC).", "phonopy, phonon spectrum and thermal properties from given force constants (40 atoms): 9 s on 4 vCPUs (AMD EPYC).", "phonopy, phonon density of states from given force constants (40 atoms): 5 s on 4 vCPUs (AMD EPYC).", "phonopy, phonon dispersion from given force constants (40 atoms): 3 s on 4 vCPUs (AMD EPYC).", "Together these used 22 vCPU-hours."]}}